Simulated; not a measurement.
{"formula": "Mg2RhAu6", "space_group": "C2/m", "property": "relaxed structure and formation energy", "method": {"name": "r²SCAN", "program": "dft", "known_error": "On alloys and other crystals with few anions or none in our tests, it missed measured formation enthalpies by 0.05 eV per atom and volumes by 1.5% on average. Its competing phases and elements may have used any of our builds. Put on one zero, their energies agreed within 0.13 meV per atom in nine of ten, but about one magnetic run in fifty ended in another state."}, "notes": ["A learned potential took the relaxation's first steps, and DFT finished it. No distortion of lower symmetry was looked for, except any that an order of spins or orbitals brings, so the crystal may be unstable against one.", "The values with spin–orbit coupling rest on a further run, with no atom moved. All the others leave it out.", "The hull is built from a list of measured and predicted phases of these elements, in the same method. Most of those were relaxed by a learned potential and then loosely by DFT, which in a few left the potential's cell as it was.", "In our tests the cohesive energies of 22 transition metals missed by 0.4 eV per atom on average, and a compound carries its elements' errors in proportion.", "The states at the Fermi level are averaged over about 0.1 eV.", "A label such as Au1 counts that element's sites, in the structure's order.", "The formation energy is relative to hcp Mg, fcc Rh and fcc Au.", "Our list of phases has no other structure of this formula, so none was compared."], "values": {"formation_energy_eV_per_atom": -0.325, "energy_above_hull_meV_per_atom": 41, "cohesive_energy_eV_per_atom": 3.59, "band_gap_eV": 0.0, "states_at_fermi_level_per_eV_per_atom": 0.35, "unenhanced_sommerfeld_coefficient_mJ_per_K2_per_mol_of_atoms": 0.81, "density_g_per_cm3": 14.57, "volume_Å3_per_atom": 16.88, "magnetic_order": "none", "formation_energy_with_spin_orbit_eV_per_atom": -0.332, "band_gap_with_spin_orbit_eV": 0.0, "states_at_fermi_level_with_spin_orbit_per_eV_per_atom": 0.36, "dimensions_of_bonding": 3, "is_polar": false, "nearest_neighbours_Å": {"Mg–Rh": 2.75, "Mg–Au": 2.76, "Au–Au": 2.78}, "neighbours": {"Mg": "2 Rh at 2.75 Å, 9 Au at 2.76 to 3.03 Å and 1 Mg at 3.20 Å [cuboctahedron]", "Rh": "4 Mg at 2.75 Å and 8 Au (4 at 2.85, 2 at 2.86 and 2 at 2.87 Å) [cuboctahedron]", "Au1": "7 Au at 2.78 to 2.99 Å, 4 Mg (2 at 2.84 and 2 at 2.97 Å) and 1 Rh at 2.86 Å [cuboctahedron]", "Au2": "3 Mg (2 at 2.79 and 1 at 3.03 Å), 8 Au at 2.85 to 2.99 Å and 1 Rh at 2.87 Å [cuboctahedron]", "Au3": "2 Mg at 2.76 and 2.83 Å, 2 Rh at 2.85 Å and 8 Au (4 at 2.87, 2 at 2.90 and 2 at 2.99 Å) [cuboctahedron]"}, "shortest_distances_of_other_pairs_Å": {"Rh–Rh": 3.97}, "lowest_mixture_of_other_formulas": [{"formula": "Mg3Au10", "space_group": "P6_3/m", "share_of_atoms": 0.578, "formation_energy_eV_per_atom": -0.382, "structure_is_by_analogy": true}, {"formula": "Mg2RhAu5", "space_group": "Pbam", "share_of_atoms": 0.356, "formation_energy_eV_per_atom": -0.408, "structure_is_by_analogy": true}, {"formula": "Rh", "share_of_atoms": 0.067}], "energy_above_that_mixture_meV_per_atom": 41}, "structure": {"cell": {"a": 12.388, "b": 3.975, "c": 6.508, "beta": 108.53}, "sites": [["Mg", "4i", 0.4449, 0, 0.6913], ["Rh", "2a", 0, 0, 0], ["Au", "4i", 0.1039, 0, 0.6658], ["Au", "4i", 0.2167, 0, 0.3354], ["Au", "4i", 0.3349, 0, 0.9996]], "relaxed_in": "r²SCAN", "before_relaxation": {"source": "a calculated one from the Alexandria database", "space_group": "C2/m", "cell": {"a": 12.534, "b": 4.004, "c": 6.584, "beta": 108.64}, "sites": [["Mg", "4i", 0.4446, 0, 0.6912], ["Rh", "2a", 0, 0, 0], ["Au", "4i", 0.1039, 0, 0.6657], ["Au", "4i", 0.2171, 0, 0.3352], ["Au", "4i", 0.3349, 0, 1]]}}, "notes_on_the_results": {"notes": ["No lower state came from starting with parallel or opposed spins."]}, "run_times": {"relaxation_and_ground_state": ["The learned potential PET-MAD, first guess at the structure, which DFT may not use (9 atoms): 12 s on 4 vCPUs (Intel Xeon).", "r²SCAN single point, 5 runs (9 atoms): from 11 s (225 k-points, light settings) to 25 s (288 k-points, light settings) on 4 vCPUs (Intel Xeon), summing to 92 s.", "r²SCAN single point, 8 runs: from 10 s (9 atoms, 225 k-points, spin-polarised, light settings) to 37 s (18 atoms, 120 k-points, spin-polarised, light settings) on 16 vCPUs (Intel Xeon), summing to 3.0 min.", "r²SCAN relaxation, 2 runs (9 atoms, 5 steps): 11 s (270 k-points) and 23 s (640 k-points) on 16 vCPUs (Intel Xeon).", "r²SCAN single point with band energies (9 atoms, 288 k-points, bands at 424 k-points): 13 s on 16 vCPUs (Intel Xeon).", "r²SCAN single point with density of states (9 atoms, 135 k-points, 1,080-point k-mesh for the density of states): 12 s on 16 vCPUs (Intel Xeon).", "r²SCAN+SOC single point with density of states (9 atoms, 135 k-points, 1,080-point k-mesh for the density of states): 53 s on 16 vCPUs (Intel Xeon).", "Together these used 85 vCPU-minutes."]}}